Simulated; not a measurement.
{"material": "amorphous Al₉₂Hf₈ oxide", "family": "amorphous high-κ oxides", "design": {"base": "Al", "second": "Hf", "second_percent": 8, "third": null, "third_percent": 0, "fourth": null, "fourth_percent": 0, "nitrogen": 0}, "nominal_atomic_percent": {"Al": 36.22, "Hf": 3.15, "O": 60.63}, "method": "One cell of this glass, which learned potentials quenched from the melt and DFT then relaxed. One cell's values scatter about the glass's. Springs kept the hot anions from pairing. So fast a quench leaves more disorder than a real glass has, and the composition may really crystallise or unmix. VASP then calculated the cells in r²SCAN+rVV10 at one k-point, without spin. A cell counts as relaxed if no force is over 0.15 eV/Å. A learned potential proposes how the ions follow a strain or a field, and directions in which it slides are pinned. That can leave one cell's modulus a fifth too high. The moduli are Voigt's averages, an upper bound. Neighbours are counted within 1.32 times the cation's usual distance to its three nearest anions, and their means are over the cations. The mean bond length averages each kind of bond's median. The formation energy is from the elements' crystals and molecules, whose runs had their own cutoff and k-meshes, with no correction. The electrons' responses are plain r²SCAN's. The spectrum is of independent electrons on a finer mesh, with the empty bands raised by HSE06's shift. Tauc's line is fitted where α is 30,000 to 200,000 per cm, and no gap is given where it ends well below the cells' lowest transitions. The index is at 633 nm, from ε∞ in a finite field, with that spectrum's dispersion.", "check_against_measurements": {"summary": "Against measurements on dense films and bulk glasses of oxides and oxynitrides, this method's mean error, and its root-mean-square error in a change, were: density 1% low and 5% (45 cases); Young's modulus 18% low and 21% (29 cases); index 1% high and 3% (34 cases); dielectric constant κ 3% low and 37% (76 cases); Tauc gap 13% low and 23% (31 cases, and 1 with no value). Over amorphous materials of all sorts, they were 1% high and 2% for 50 bond lengths, and 1% high and 13% for 53 coordination numbers. No formation energy or thermal conductivity was compared.", "properties": {"density": {"bar": "met", "least_change_taken_as_resolved": "12%"}, "Young's modulus": {"bar": "missed, with an error in a change of 21% (23% among films), against a bar of 11% and 64% for predicting no change", "least_change_taken_as_resolved": "26%"}, "refractive index": {"bar": "missed, with an error in a change of 4.1% among films, against a bar of 3.5% and 19% for predicting no change", "least_change_taken_as_resolved": "7%"}, "dielectric constant κ": {"bar": "missed, with an error in a change of 37% (45% among films), against a bar of 15% and 90% for predicting no change", "least_change_taken_as_resolved": "57%"}, "Tauc gap": {"bar": "missed, with an error in a change of 23%, against a bar of 9% and 39% for predicting no change", "least_change_taken_as_resolved": "26%"}, "mean bond length": {"bar": "missed, with an error in a change of 2.7% among films, against a bar of 2% and 22% for predicting no change", "least_change_taken_as_resolved": "4%"}, "mean coordination number": {"bar": "missed, with an error in a change of 13% (15% among films), against a bar of 10% and 69% for predicting no change", "least_change_taken_as_resolved": "17%"}}}, "atoms_in_the_cell": {"Al": 36, "Hf": 4, "O": 62}, "density_g_per_cm3": 4.173, "youngs_modulus_gpa": 174.778, "mean_coordination": 4.95, "mean_bond_length_angstrom": 1.859, "formation_energy_ev_per_atom": -3.297, "bulk_modulus_gpa": 145.649, "shear_modulus_gpa": 67.222, "failures": [], "structure_from_the_learned_potential": {"cubic_cell_side_angstrom": 10.219, "positions_angstrom": {"Al": [[2.583, 6.453, 2.2], [7.002, 3.565, 8.507], [6.483, 1.804, 5.301], [7.987, 7.006, 4.472], [2.435, 3.259, 3.48], [1.911, 0.744, 5.762], [3.069, 7.907, 9.561], [2.382, 5.847, 7.764], [9.897, 4.124, 3.709], [5.49, 4.016, 4.451], [9.072, 2.626, 6.783], [2.098, 8.474, 6.806], [4.77, 0.818, 3.114], [10.006, 6.995, 2.437], [4.875, 9.585, 5.943], [4.24, 2.187, 9.625], [9.124, 5.579, 7.111], [0.572, 6.671, 9.716], [6.523, 0.558, 0.785], [0.503, 9.534, 0.762], [9.182, 1.792, 9.884], [5.182, 9.489, 8.928], [0.192, 1.166, 3.382], [2.753, 0.573, 1.575], [6.155, 6.447, 6.696], [4.067, 4.351, 1.539], [7.614, 2.361, 2.54], [1.291, 3.723, 6.077], [7.497, 0.362, 7.717], [1.147, 6.435, 5.018], [8.253, 9.487, 3.005], [4.206, 6.86, 4.911], [9.642, 9.287, 5.886], [8.792, 4.576, 0.733], [2.046, 0.253, 8.77], [4.576, 3.649, 7.245]], "Hf": [[5.589, 6.009, 9.651], [1.501, 3.164, 9.332], [8.129, 7.998, 9.233], [5.475, 7.868, 1.975]], "O": [[0.602, 5.454, 6.58], [2.226, 2.391, 5.29], [6.824, 9.477, 1.991], [2.911, 1.784, 8.399], [2.769, 6.821, 5.976], [1.651, 7.471, 8.305], [3.821, 6.399, 8.707], [9.88, 3.367, 10.177], [1.264, 10.091, 7.231], [3.138, 9.656, 5.623], [2.728, 2.129, 0.561], [6.457, 7.337, 8.204], [7.087, 9.82, 9.436], [5.516, 2.562, 8.331], [1.068, 0.265, 2.146], [0.35, 0.38, 4.961], [1.321, 7.039, 3.279], [3.199, 1.597, 3.047], [7.98, 1.591, 0.865], [4.307, 3.864, 3.235], [2.408, 4.687, 1.978], [8.451, 8.733, 4.607], [1.453, 5.114, 9.184], [7.857, 6.377, 6.093], [4.79, 8.185, 10.171], [0.598, 7.987, 5.804], [5.287, 5.514, 5.298], [5.952, 1.709, 2.141], [10.005, 8.36, 9.91], [7.049, 7.155, 0.492], [0.515, 2.779, 7.529], [4.469, 3.899, 10.132], [3.489, 9.185, 8.204], [4.979, 0.663, 10.084], [6.717, 7.097, 3.335], [4.167, 9.663, 2.203], [5.15, 2.881, 5.785], [2.055, 7.136, 0.654], [8.233, 4.082, 7.332], [5.785, 10.168, 7.325], [7.274, 4.483, 10.002], [8.17, 1.919, 8.463], [9.519, 8.654, 2.113], [0.381, 0.805, 9.725], [7.89, 1.352, 6.184], [9.718, 3.36, 5.294], [1.528, 4.687, 4.456], [5.302, 7.891, 5.831], [9.367, 6.009, 3.853], [5.793, 4.931, 7.752], [4.766, 5.971, 1.312], [5.578, 0.424, 4.652], [8.648, 9.273, 7.389], [0.709, 2.792, 3.024], [9.235, 6.366, 8.648], [3.888, 7.159, 3.251], [2.281, 9.603, 0.128], [2.901, 4.225, 7.155], [9.833, 5.981, 1.009], [6.935, 3.045, 4.114], [8.638, 0.997, 3.237], [8.603, 3.871, 2.362]]}}, "structure_relaxed_by_dft": {"cubic_cell_side_angstrom": 10.213, "positions_angstrom": {"Al": [[2.598, 6.448, 2.184], [6.998, 3.56, 8.5], [6.49, 1.798, 5.294], [7.983, 6.995, 4.471], [2.43, 3.255, 3.489], [1.907, 0.744, 5.761], [3.063, 7.905, 9.549], [2.368, 5.847, 7.746], [9.889, 4.121, 3.706], [5.489, 4.014, 4.445], [9.074, 2.626, 6.782], [2.094, 8.468, 6.797], [4.766, 0.82, 3.116], [10.013, 6.994, 2.434], [4.872, 9.581, 5.942], [4.249, 2.183, 9.612], [9.12, 5.574, 7.104], [0.57, 6.671, 9.708], [6.522, 0.561, 0.785], [0.507, 9.535, 0.756], [9.178, 1.796, 9.877], [5.183, 9.477, 8.923], [0.194, 1.16, 3.376], [2.761, 0.568, 1.576], [6.151, 6.44, 6.694], [4.045, 4.334, 1.534], [7.615, 2.358, 2.536], [1.292, 3.722, 6.08], [7.498, 0.361, 7.718], [1.144, 6.431, 5.008], [8.242, 9.478, 3.006], [4.203, 6.857, 4.914], [9.634, 9.282, 5.882], [8.784, 4.58, 0.731], [2.047, 0.259, 8.761], [4.571, 3.643, 7.233]], "Hf": [[5.568, 5.99, 9.645], [1.506, 3.166, 9.344], [8.116, 7.983, 9.231], [5.469, 7.861, 1.97]], "O": [[0.609, 5.455, 6.58], [2.225, 2.388, 5.293], [6.822, 9.471, 1.985], [2.911, 1.791, 8.396], [2.766, 6.818, 5.98], [1.644, 7.473, 8.299], [3.81, 6.396, 8.696], [9.871, 3.375, 10.17], [1.259, 10.082, 7.227], [3.134, 9.649, 5.621], [2.745, 2.128, 0.568], [6.444, 7.329, 8.203], [7.091, 9.814, 9.436], [5.517, 2.559, 8.322], [1.072, 0.268, 2.14], [0.349, 0.376, 4.955], [1.334, 7.027, 3.273], [3.195, 1.595, 3.051], [7.978, 1.595, 0.864], [4.296, 3.87, 3.235], [2.389, 4.675, 1.971], [8.441, 8.725, 4.607], [1.447, 5.114, 9.173], [7.855, 6.372, 6.093], [4.783, 8.182, 10.165], [0.596, 7.982, 5.792], [5.281, 5.509, 5.303], [5.948, 1.707, 2.14], [9.993, 8.365, 9.904], [7.031, 7.134, 0.497], [0.518, 2.779, 7.533], [4.467, 3.9, 10.118], [3.488, 9.179, 8.196], [4.983, 0.66, 10.075], [6.714, 7.091, 3.333], [4.169, 9.658, 2.199], [5.156, 2.874, 5.777], [2.046, 7.138, 0.649], [8.231, 4.079, 7.335], [5.788, 10.157, 7.324], [7.265, 4.477, 9.997], [8.165, 1.918, 8.46], [9.521, 8.653, 2.12], [0.389, 0.819, 9.717], [7.896, 1.35, 6.181], [9.712, 3.372, 5.299], [1.544, 4.684, 4.46], [5.297, 7.886, 5.838], [9.375, 6.005, 3.859], [5.789, 4.924, 7.743], [4.712, 5.975, 1.306], [5.578, 0.418, 4.651], [8.644, 9.264, 7.386], [0.704, 2.789, 3.028], [9.23, 6.357, 8.645], [3.888, 7.162, 3.257], [2.281, 9.6, 0.12], [2.9, 4.228, 7.141], [9.823, 5.986, 1.006], [6.932, 3.041, 4.104], [8.633, 0.994, 3.234], [8.597, 3.874, 2.36]]}}, "run_times": ["melt and quench on the learned potential PET-MAD-S 1.6 (with VASP's single points, to correct its pressure), 6 runs (99 to 102 atoms): 2,658 to 5,901 s each on 4 vCPUs (AMD EPYC, Intel Xeon).", "r²SCAN+rVV10 relaxation in VASP, 6 runs (99 to 102 atoms): 201 to 369 s each on 16 vCPUs (AMD EPYC, Intel Xeon).", "r²SCAN response to a field in VASP, 4 runs (99 atoms): 500 to 837 s each on 16 vCPUs (AMD EPYC, Intel Xeon).", "r²SCAN+rVV10 force constants in VASP, 4 runs (99 atoms): 430 to 597 s each on 16 vCPUs (AMD EPYC, Intel Xeon).", "r²SCAN+rVV10 elastic constants in VASP, 6 runs (99 to 102 atoms): 545 to 894 s each on 16 vCPUs (AMD EPYC, Intel Xeon).", "HSE06 levels in VASP, 4 runs (99 atoms): 108 to 145 s each on 16 vCPUs (AMD EPYC, Intel Xeon).", "r²SCAN optical spectrum in VASP, 4 runs (99 atoms): 275 to 478 s each on 16 vCPUs (AMD EPYC, Intel Xeon)."]}